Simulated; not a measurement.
{"formula": "Zr3RhAl3", "space_group": "Cmcm", "property": "electric field gradients and quadrupole couplings", "method": {"name": "r²SCAN", "program": "dft", "known_error": "In our tests on 74 crystals, 83 quadrupole couplings of various elements lay typically 10% from the measured ones, and within 25% four times in five, though small ones can be far off."}, "notes": ["The gradients are for atoms at rest. Vzz is the tensor's principal value of largest size. A coupling is the size of eQVzz/h, for the isotope's tabulated quadrupole moment Q (Stone, IAEA, INDC(NDS)-0833, 2021). A site's number counts its element's sites in the structure's order."], "caution": "Some of these results are doubtful; see the notes after them.", "values": {"sites": {"Zr1": {"Vzz_1e21_V_per_m2": -7.16, "asymmetry": 0.49, "isotope": "91Zr", "quadrupole_coupling_size_MHz": 30.5, "highest_NQR_line_MHz": 8.77}, "Zr2": {"Vzz_1e21_V_per_m2": -6.25, "asymmetry": 0.54, "isotope": "91Zr", "quadrupole_coupling_size_MHz": 26.6, "highest_NQR_line_MHz": 7.59}, "Rh": {"Vzz_1e21_V_per_m2": 6.98, "asymmetry": 0.79}, "Al1": {"Vzz_1e21_V_per_m2": 2.64, "asymmetry": 0.19, "Vzz_axis": "along a", "isotope": "27Al", "quadrupole_coupling_size_MHz": 9.35, "highest_NQR_line_MHz": 2.79}, "Al2": {"Vzz_1e21_V_per_m2": 1.29, "asymmetry": 0.61, "Vzz_axis": "along a", "isotope": "27Al", "quadrupole_coupling_size_MHz": 4.57, "highest_NQR_line_MHz": 1.29}}}, "structure": {"cell": {"a": 3.405, "b": 10.762, "c": 14.184}, "sites": [["Zr", "4c", 0, 0.006, 0.25], ["Zr", "8f", 0, 0.3101, 0.5923], ["Rh", "4a", 0, 0, 0], ["Al", "4c", 0, 0.2714, 0.25], ["Al", "8f", 0, 0.4099, 0.1024]], "relaxed_in": "r²SCAN", "starting_structure": "a calculated one from the Alexandria database"}, "ground_state": {"method": "r²SCAN", "program": "dft", "energy_above_hull_meV_per_atom": 69, "magnetic_order": "none"}, "notes_on_the_results": {"notes": ["By Löwdin's projections, Al1's p orbital along the axis of Vzz holds 0.75 electrons, and the two across it 0.85 each on average; Al2's p orbital along the axis of Vzz holds 0.75 electrons, and the two across it 0.84 each on average. These counts move charge from anions to cations, so they compare only between sites with like neighbours, and to about 0.03 electron. In our tests an imbalance of under 0.2 electron followed the gradient poorly.", "At Zr1, Zr2 and Rh, a coarser mesh of k-points may change the gradient by up to a quarter, or by 0.04 × 10²¹ V/m² where it is small."]}, "run_times": {"this_property": ["r²SCAN single point with electric field gradients, 2 runs (14 atoms): 16 s (384 k-points) and 34 s (900 k-points) on 16 vCPUs (Intel Xeon).", "r²SCAN single point (14 atoms, 384 k-points): 16 s on 16 vCPUs (Intel Xeon).", "Together these used 18 vCPU-minutes."]}}